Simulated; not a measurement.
{"formula": "ZrO2", "space_group": "P4_2/nmc", "property": "point defect", "of": {"defect": "Be on Zr's site"}, "method": {"name": "r²SCAN supercell at one k-point, searched from several starting structures in PBEsol, corrected for its size, and set against HSE06's band edges, with the energies of the states that are stable or nearly so from a larger supercell of 144 atoms", "program": "VASP 6.6.1, with our DFT code for the band edges and the permittivity, and pydefect 0.10.1 for the correction", "known_error": "This sort of defect wasn't checked systematically, but donors' levels deeper than 0.1 eV were 0.4 eV from measured ones on average, and anion vacancies' 0.6 eV; formation energies were 0.5 eV off for Schottky and Frenkel pairs, nearly all in halides, and a like calculation of neutral oxygen vacancies was 0.8 eV off; those tests had no larger supercell."}, "notes": ["Charges from +4 to −2 were calculated, in a supercell of 60 atoms whose images lie 9.6 Å apart. There, at one mean-value k-point, away from Γ, VASP relaxed 36 defect structures with PBEsol, and then, with r²SCAN, the best at each charge that the defect held. A relaxation stops, often at its first step in the second functional, once it is predicted to gain under 4 meV more in the first or 8 meV in the second, and that gain is counted. One that runs out of steps may have up to 50 meV left. The size correction (after Kumagai and Oba) uses a static permittivity of 18 to 75 by axis.", "The remaining notes are on the crystal's structure and ground state.", "The gap in r²SCAN is typically 20 to 30% too narrow, by our tests."], "caution": "Some of these results are doubtful; see the notes after them.", "values": {"host_band_gap_eV": 5.71, "stable_charges": [0, -2], "further_charges_may_be_stable": true, "transition_levels": [{"charges": "0/-2", "above_valence_band_eV": 1.54, "below_conduction_band_eV": 4.17}], "formation_energy_with_fermi_level_at_valence_band_top_eV": {"0": 4.46, "-1": 6.58, "-2": 7.54}, "formation_energy_with_fermi_level_in_mid_gap_eV": 1.83, "growth_for_these_energies": {"favours_the_defect": "most", "chemical_potentials_from_elements_at_0_K_eV": {"Be": -4.86, "Zr": -8.95}, "in_equilibrium_with": ["O₂ gas at 1000 K and 1 bar", "solid BeO from the Materials Project"]}}, "structure": {"origin_choice": 2, "cell": {"a": 3.601, "c": 5.228}, "sites": [["Zr", "2a", 0.75, 0.25, 0.75], ["O", "4d", 0.25, 0.25, 0.0532]], "relaxed_in": "r²SCAN", "starting_structure": "a calculated one from the Materials Project"}, "ground_state": {"method": "r²SCAN", "program": "our DFT code", "energy_above_hull_meV_per_atom": 27, "magnetic_order": "none"}, "notes_on_the_results": {"notes": ["Aligned by the mean electrostatic potential, HSE06's valence-band top lies 0.73 eV below r²SCAN's, and its conduction-band bottom 0.39 eV above r²SCAN's, whose gap is 4.59 eV with the supercell's settings. Unless it is said below, a deep level stays put while those edges move, so its depth changes by that edge's shift.", "With r²SCAN, VASP also relaxed the states that are stable or nearly so in a larger supercell, of 144 atoms whose images lie 12.7 Å apart, and corrected them likewise. That changed their energies by +0.31 eV at +3, +0.18 eV at +2, +0.24 eV at +1, −0.10 eV at 0, +0.16 eV at −1 and +0.06 eV at −2. The results include those changes, while the structures, the relaxation that follows a capture and any other state's energy are the first cell's. Counting from the valence-band top, the first cell alone gave (+3/+2) at 0.94 eV; (+2/+1) at 1.24 eV; (+1/−2) at 1.52 eV. Not all of that is settled. A still larger cell might move (+3/+2) and (+1/0) by up to as much again, either way.", "The level (0/−2) takes more than one electron at once (negative U), and there the charge −1 lies 0.58 eV higher.", "At a charge of −2, it has 4 O at 1.65 to 1.73 Å, where Zr had 8 O at 2.07 to 2.40 Å (of which 4 O are now 2.99 to 3.19 Å away), and lies 0.9 Å off the site. At a charge of 0, it has 6 O at 1.67 to 2.55 Å, where Zr had 8 O at 2.07 to 2.40 Å (of which 2 O are now 2.75 to 2.79 Å away), and lies 0.4 Å off the site, and one O atom has moved 1.2 Å off its site, and two O have formed a bond of 1.49 Å. At a charge of +1, with one unpaired electron and 85% of the atoms' spin on two O, it has 6 O at 1.68 to 2.51 Å, where Zr had 8 O at 2.07 to 2.40 Å (of which 2 O are now 2.90 to 2.93 Å away), and lies 0.7 Å off the site, and one O atom has moved 1.1 Å towards the defect's site, and two O have formed a bond of 1.34 Å. At a charge of +2, it has 5 O at 1.70 to 1.93 Å, where Zr had 8 O at 2.07 to 2.40 Å (of which 3 O are now 2.61 to 3.04 Å away), and lies 0.9 Å off the site, and one O atom has moved 1.2 Å towards the defect's site, and two O have formed a bond of 1.43 Å. At a charge of +3, with one unpaired electron and 72% of the atoms' spin on three O, it has 5 O at 1.64 to 2.17 Å, where Zr had 8 O at 2.07 to 2.40 Å (of which 3 O are now 2.66 to 3.13 Å away), and lies 1.1 Å off the site, and 2 O atoms have moved 0.9 to 1.1 Å off their sites, and two O have formed a bond of 1.34 Å.", "The following capture's numbers are only for information, and aren't settled, since the energy of one of its two charges isn't. At a charge of +1 the defect can capture an electron from the conduction-band bottom, which frees 4.39 eV. The atoms then move, by 11.9 amu^½ Å in mass-weighted distance, and give 2.00 eV to phonons, so the emission peaks at 2.39 eV. Of that relaxation, 0.39 eV is the correction for the cell's size, mostly for the ions' polarisation beyond it. The motion and its forces are only those within the cell. By the forces that set off that motion, the phonons' mean energy is 72 meV, and so the Huang–Rhys factor is 28. That makes the band 0.89 eV wide at half its height in the cold, and 0.95 eV at 300 K. The two states' parabolas cross 0.71 eV up, which is the classical barrier to capture without light. Any error in HSE06's gap passes into these energies.", "At a charge of +1, but for the move of the valence-band top to HSE06's, holes are bound hardly more deeply than in the perfect crystal, if at all, and may lie on the host. So that charge isn't counted. Whether a charge more positive than 0 is stable isn't known, since that turns on an energy that this method can't give.", "These numbers aren't settled, and are only for information. With the Fermi level at the valence-band top, the formation energy came out at 1.61 eV at a charge of +4, 1.04 eV at +3, 1.86 eV at +2 and 3.15 eV at +1. Counted from the valence-band top, the runs put the level (+3/+2) at 0.82 eV, the level (+2/+1) at 1.29 eV and the level (+1/0) at 1.31 eV.", "O₂ is taken as no richer than at 1000 K and 1 bar, and all else is at 0 K. With the Fermi level less than 1.94 eV below the conduction-band bottom its energy is below zero, so it would form until it had pushed the Fermi level back.", "This Be has no valence electron left to give once the defect's charge is −2, so at 0 and +2 the further holes are on the host's atoms. Only the nearest neighbours are listed, so longer bonds may be left out. HSE06 often makes so wide a gap too narrow, by a few tenths of an eV or, in the widest, by over 2 eV, so levels may lie further from one edge or both than is given, and one just inside the true gap may be missed. The edges' error also passes into the formation energies of charged states, and of those with a shallow or localised carrier.", "This defect has settled charges or levels only in r²SCAN, so no other functional confirms them. The defect wasn't calculated in DD-RSH-CAM.", "Across a series of dopants on Zr's site in this crystal, r²SCAN, HSE06 and DD-RSH-CAM mostly agree on the trend of the levels that all three give as values. Among 11 dopants, 37 pairs of those levels have the same charges and lie at least 5% of the gap apart in some functional, and all three put 35 of these pairs in the same order. That leaves out any level that one of them doesn't settle, on which they may agree less. On whether a dopant can turn positive, negative, both or neither anywhere in the gap, they agree for 9 of the 9 whose stable charges all three give.", "The remaining notes are on the crystal's structure and ground state.", "The crystal lies 27 meV per atom above another structure of this formula, a measured one (COD 2300296) in space group P2_1/c."]}, "run_times": {"this_property": ["Our DFT code, r²SCAN single point (6 atoms, 150 k-points): 6 s on 4 vCPUs (Intel Xeon).", "Our DFT code, HSE06 single point with band energies (6 atoms, 72 k-points, bands at 4 k-points): 11 s on 16 vCPUs (AMD EPYC).", "Our DFT code, r²SCAN single point with band energies (6 atoms, 256 k-points, bands at 4 k-points): 9 s on 4 vCPUs (Intel Xeon).", "Our DFT code, r²SCAN DFPT Γ-point phonons, permittivity and Born charges with their ground state (6 atoms, 150 k-points, further k-points of its own for the field's response): 19 s on 4 vCPUs (AMD EPYC).", "pydefect, finite-size charge corrections, 41 runs: 2 to 4 s each on 4 vCPUs, summing to 93 s.", "Its runs, timed or not, include those on the perfect crystal, and any on an element, but not those behind its hull of competing phases."]}}